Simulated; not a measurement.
{"formula": "Sb", "space_group": "R-3m", "property": "relaxed structure and ground state", "method": {"name": "revPBE+D3", "program": "dft", "in_general": "The crystal is relaxed with density functional theory in a plane-wave PAW code, using revPBE+D3, with spin. That is revPBE, a GGA functional, with the D3(BJ) correction for dispersion forces. DFT starts from a learned potential's guess (PET-MAD or PET-OMat) where that lies near the starting structure, and from the starting structure too where the guess goes far. A few collinear magnetic orders are tried wherever a moment survives, and the relaxation keeps the starting symmetry unless such an order lowers it. All this is at 0 K, for perfectly ordered crystals, without zero-point energy, spin–orbit coupling or a Hubbard U."}, "values": {"volume_Å3_per_atom": 28.78, "density_g_per_cm3": 7.02, "formation_energy_eV_per_atom": 0.0, "band_gap_eV": 0.0, "magnetic_order": "none"}, "structure": {"cell": {"a": 4.293, "c": 10.823}, "sites": [["Sb", "6c", 0, 0, 0.2383]], "relaxed_in": "revPBE+D3", "starting_structure": "a measured one from the Crystallography Open Database", "before_relaxation": {"space_group": "R-3m", "cell": {"a": 4.308, "c": 11.274}, "sites": [["Sb", "6c", 0, 0, 0.2335]]}}, "measured": ["Measured at 299 K: a = 4.308 Å and c = 11.274 Å (Schiferl and Barrett, Journal of Applied Crystallography, 1969; COD 9009655). The relaxed volume is 4.7% smaller. In the measured cell, the relaxed fractional coordinates put every atom within 0.06 Å of its measured place."], "notes_on_the_results": {"notes": ["Relaxed Sb: space group R-3m, 2 atoms in the primitive cell, 28.78 Å³ per atom, 7.02 g/cm³", "Neighbours: Sb has 6 Sb (3 at 2.92 and 3 at 3.22 Å) [octahedron, uneven bonds, angles 84 to 94°].", "Formation energy: 0.000 eV per atom, from rhombohedral Sb (space group R-3m).", "Magnetism: no moments survive from a start with parallel spins.", "Band gap (revPBE+D3): none, as the valence and conduction bands overlap, by at least 0.45 eV. The density of states at the Fermi level, averaged over about 0.1 eV, is 0.13 per eV per atom."]}, "run_times": {"this_calculation": ["revPBE+D3 single point (2 atoms, 162 k-points, spin-polarised): 3 s on 4 vCPUs (Intel Xeon).", "revPBE+D3 relaxation, 3 runs (2 atoms): from 11 s (320 k-points, 10 steps) to 31 s (16×16×16 k-mesh, 5 steps) on 4 vCPUs (Intel Xeon), summing to 63 s.", "revPBE+D3 single point with band energies, 4 runs (2 atoms, 9×9×9 k-mesh): from 2 s (bands at 49 k-points) to 16 s (bands at 1,315 k-points) on 4 vCPUs (Intel Xeon), summing to 25 s.", "s-dftd3, D3 dispersion energies at several volumes (2 atoms): 1 s on 4 vCPUs (Intel Xeon).", "Together these used 6.1 vCPU-minutes."]}}